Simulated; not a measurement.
{"formula": "V(SO4)2", "space_group": "P1", "property": "surface energy and band edges", "of": {"face": "(0 1 -1)", "terminations": ["O, with S at 1.39 Å beneath it as cut", "O, with O at 0.73 Å and S at 1.35 Å beneath it as cut"]}, "method": {"name": "r²SCAN+U (U = 1 eV on V) on a slab", "program": "dft"}, "notes": ["The cut isn't flat, but goes round some atoms.", "The cut breaks 4.7 V–O (1.83 to 1.99 Å) bonds per nm², for the two new faces together.", "The slab's two sides differ, so its energy and stress are their means, and any pair of numbers is in the order of the terminations.", "In the slab, the orbitals that have a U started from the crystal's own filling. The free atoms were slightly shaken. The outer ions' other fillings weren't searched, and one may lie lower.", "The slab is bare and stoichiometric. A learned potential (PET-OMat) chose its cut and starting positions, from which r²SCAN+U relaxed it, with its middle held.", "The remaining notes are on the crystal's structure and ground state.", "r²SCAN+U can choose the wrong magnetic order, or give one to a crystal that really has none.", "A U can give moments to a compound with one d electron that really has none, as it does the metal SrVO₃, and VO₂, whose ions really pair.", "With a U, an order of the d orbitals can distort a crystal far more than it really does."], "caution": "Some of these results are doubtful; see the notes after them.", "structure": {"cell": {"a": 8.161, "b": 8.216, "c": 8.699, "alpha": 117.21, "beta": 90.6, "gamma": 119.67}, "sites": [["V", "1a", 0, 0, 0], ["V", "1a", 0.1926, 0.4248, 0.6232], ["V", "1a", 0.4939, 0.9918, 0.4883], ["S", "1a", 0.1074, 0.4914, 0.3037], ["S", "1a", 0.3066, 0.2103, 0.8011], ["S", "1a", 0.3687, 0.1959, 0.3062], ["S", "1a", 0.5879, 0.9146, 0.8116], ["S", "1a", 0.8207, 0.9457, 0.3181], ["S", "1a", 0.8854, 0.5031, 0.818], ["O", "1a", 0.0828, 0.5624, 0.7806], ["O", "1a", 0.1383, 0.3233, 0.1671], ["O", "1a", 0.1564, 0.055, 0.8521], ["O", "1a", 0.1916, 0.0081, 0.1381], ["O", "1a", 0.1973, 0.2925, 0.7522], ["O", "1a", 0.2001, 0.5433, 0.4879], ["O", "1a", 0.2446, 0.7014, 0.3137], ["O", "1a", 0.2897, 0.2608, 0.4588], ["O", "1a", 0.322, 0.0609, 0.6314], ["O", "1a", 0.4491, 0.0789, 0.3386], ["O", "1a", 0.474, 0.6772, 0.7536], ["O", "1a", 0.4859, 0.3873, 0.9435], ["O", "1a", 0.5126, 0.37, 0.2885], ["O", "1a", 0.5255, 0.0385, 0.9382], ["O", "1a", 0.5589, 0.9151, 0.6351], ["O", "1a", 0.6109, 0.8628, 0.3151], ["O", "1a", 0.722, 0.3041, 0.6504], ["O", "1a", 0.8004, 0.0025, 0.8658], ["O", "1a", 0.8334, 0.9501, 0.1457], ["O", "1a", 0.8674, 0.6859, 0.8388], ["O", "1a", 0.8847, 0.484, 0.9718], ["O", "1a", 0.8868, 0.8229, 0.3344], ["O", "1a", 0.9074, 0.4221, 0.2791], ["O", "1a", 0.9323, 0.184, 0.469]], "relaxed_in": "r²SCAN+U (U = 1 eV on V)", "starting_structure": "a calculated one from the Materials Project", "slab": {"atoms": 66, "thickness_A": 13.5, "surface_cell": {"a": 8.16, "b": 8.75, "gamma": 117.2}}}, "values": {"mean_surface_energy_J_per_m2": null, "ionisation_energy_eV": null, "electron_affinity_eV": null}, "ground_state": {"method": "r²SCAN+U", "program": "dft", "energy_above_hull_meV_per_atom": 18, "magnetic_order": "ferromagnetic", "kind_of_order_is_decided_in_this_method": false}, "notes_on_the_results": {"notes": ["The slab, or the cell that it's set against, may not have kept the crystal's state of spins and orbitals, since the slab has under a quarter of that cell's gap. So its figures are unreliable, and none is given as a value.", "The remaining notes are on the crystal's structure and ground state.", "The crystal's relaxation began in space group R3 with 33 atoms in the primitive cell, and didn't keep that symmetry.", "The crystal lies 18 meV per atom above another structure of this formula, one from the Materials Project in space group Pbca.", "The magnetic order is undecided, since the lowest states are too close to rank with confidence.", "The gap depends on the order: in r²SCAN+U and on the same k-points, another state, with opposed spins and no net moment, has a gap that is 0.11 eV wider."], "on_the_method": {"known_error": "None applies, since it gives no value."}}, "run_times": {"this_property": ["The learned potential PET-OMat, first guess at the structure, which DFT may not use (33 atoms): 24 s on 4 vCPUs (AMD EPYC).", "The learned potential PET-OMat, screening and relaxations of candidate slabs, 6 runs: from 2.9 min (at most 96 atoms, 1 face) to 22 min (at most 200 atoms, 6 faces) on 16 vCPUs, summing to 42 min.", "r²SCAN+U single point, 28 runs (spin-polarised): from 48 s (33 atoms, 80 k-points) to 24 min (99 atoms, 49 k-points, cell with vacuum) on 16 vCPUs (AMD EPYC), summing to 3.6 h.", "r²SCAN+U relaxation in a fixed cell, 10 runs (spin-polarised): from 1.7 min (33 atoms, 80 k-points, 7 steps) to 16 min (66 atoms, 25 k-points, cell with vacuum, 5 steps) on 16 vCPUs (AMD EPYC), summing to 51 min.", "r²SCAN+U single point with band energies, 2 runs (33 atoms, bands at 1 k-point, spin-polarised): 22 s (3×3×3 k-mesh) and 31 s (48 k-points) on 16 vCPUs (AMD EPYC).", "HSE06 single point with band energies (33 atoms, 3×3×3 k-mesh, bands at 5 k-points, spin-polarised): 73 s on 32 vCPUs (AMD EPYC).", "Together these used 83 vCPU-hours.", "These runs were for 8 cuts of its faces together."]}}